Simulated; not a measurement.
{"material": "amorphous SiO₂/largely crystalline HfO₂ with an oxide layer of 75% Pm and 25% Sn", "family": "dipole layers between amorphous silica and largely crystalline hafnia", "design": {"dopant": "Sn", "codopant": "Pm", "share": 75}, "added_cations_1e14_per_cm2": {"Pm": 5.44, "Sn": 1.81}, "method": "Learned potentials made this structure. NEP89 quenched the two films, and PET-MAD relaxed them, and then, with every mass set to 25 u, melted the middle of the stack at 5000 K, held it at 3200 K for 4.5 ps, cooled it to 1400 K in 9 ps and then to 100 K, and relaxed it. r²SCAN in our DFT code at 500 eV (PAW, Γ point, dipole correction) then relaxed it for up to 12 steps, towards 0.12 eV/Å. Atoms tagged 0 stayed where the potentials put them, and those tagged 2 moved as one body. The undoped stacks' and crystalline oxides' values were calculated beforehand in our DFT code, with the same PAW files. A threshold shift is the vacuum step of a blank, which is the same stack with a layer of HfO₂, less this stack's. The learned potential is poor for open 4f shells, so it melted La in place of Pm, and only the DFT relaxation tells the two apart. There Pm is trivalent, with its 4f electrons held in the core, so their levels are left out of the gap.", "check_against_measurements": "This method missed its check: for six elements, differences between mean shifts were 0.32 V off, where 0.25 was allowed and predicting no change gives 0.44. That supports a large change's direction, and not its size. The other quantities are unchecked. No measured shift was compared for Pm. No measured shift was compared for Sn.", "limits": "There is no silicon channel, gate metal or fixed charge, and the layer was put at the interface by hand. The potentials have no explicit long-range electrostatics. PET-MAD's energies favour large dipoles more than r²SCAN's do, so it probably exaggerates differences between layers. The slab's free faces can set its gap. The melt's height is fixed by an assumed volume for each oxide, which the added thickness mostly repeats.", "note": "This is one small glass. Its step scatters from glass to glass by 0.6 to 1.2 V, depending on the layer, so only the mean of many is a prediction. A state's shares are as our DFT code divides it among the atoms, and another division would give other shares.", "caution": "Some of these results are doubtful; see the notes after them.", "zero_of_the_shifts": "The blank only adds HfO₂ to HfO₂, which should shift nothing, yet its vacuum step lies 0.26 ± 0.05 V from that of the stack with no layer, for an unknown cause. So the zero of these shifts is unsure by about that much, and those from the blank were mostly more negative than the measured ones.", "threshold_shift_of_all_cells_V": {"mean": -0.425, "standard_error": 0.08, "cells": 123, "mean_from_the_stack_with_no_layer": -0.168}, "r2SCAN": {"vacuum_step_hafnia_less_silica_eV": -1.575, "slab_gap_eV": 3.459, "highest_filled_state_shares": {"O": 0.94, "Si": 0.0, "Hf": 0.06, "Pm": 0.0, "Sn": 0.0}, "lowest_empty_state_shares": {"O": 0.55, "Si": 0.01, "Hf": 0.27, "Pm": 0.06, "Sn": 0.11}, "threshold_shift_V": 0.285, "largest_force_left_eV_per_angstrom": 0.206, "dopants": {"Pm": {"effective_coordination_number": 5.26, "oxygen_bond_angstrom": 2.359, "share_of_its_oxygens_on_Si": 0.46, "share_of_its_oxygens_on_Hf": 0.38}, "Sn": {"effective_coordination_number": 5.36, "oxygen_bond_angstrom": 2.058, "share_of_its_oxygens_on_Si": 0.11, "share_of_its_oxygens_on_Hf": 0.44}}, "Si_O_Si_bridges": 42, "oxygens_on_one_Si": 12, "O_O_bonds": 0}, "structure_from_the_learned_potentials": {"cell_angstrom": [10.5, 10.5, 29.0], "elements": "O Si O Si O O O Si Si Si Si O O O O O O O Si O O O O O O O O Si Si O O O Si Si Si Si O O O O O Si O Si Si O O Si O O O Si Si Si O O Si O O O O O O O O O O Si Si O O Si O O O Hf Hf O O O O Hf Hf O O Hf O O O Hf Hf O Hf O O O O O O Hf Hf Hf O Hf Hf O O O O O O O O O Hf Hf Hf O O O O Hf Hf O O O Hf O O Hf O Hf Hf O Hf O O O O Hf O O O O Pm O Pm O Pm Pm O O O Pm O O O O O Sn O Pm Sn O O", "tags": "000111001000100001110011001000101100001100001110000111111100111110111110122111221122221221111121112222111211111111122221222222111121212122122222111111111111111111111", "positions_angstrom": [[5.39, 8.342, 5.691], [2.246, 3.444, 5.774], [2.34, 6.485, 7.758], [1.99, 8.736, 11.461], [10.233, 5.279, 11.432], [0.735, 8.003, 12.144], [1.194, 2.421, 5.057], [0.856, 8.887, 6.273], [7.766, 3.333, 9.518], [4.861, 2.137, 6.389], [2.404, 6.354, 6.129], [0.125, 1.775, 7.382], [8.69, 9.809, 12.923], [1.341, 10.381, 5.835], [5.27, 7.155, 8.006], [6.27, 3.005, 6.401], [5.158, 4.375, 8.249], [3.954, 3.288, 10.357], [0.834, 0.799, 10.632], [7.439, 6.207, 11.969], [3.773, 2.955, 5.482], [7.704, 4.504, 8.285], [7.681, 8.542, 15.078], [4.611, 1.63, 14.438], [3.962, 6.274, 5.761], [1.108, 8.76, 7.87], [2.345, 8.076, 10.014], [6.443, 4.4, 7.254], [5.823, 9.786, 6.304], [7.312, 9.922, 5.715], [8.106, 0.169, 10.643], [1.628, 7.661, 5.534], [5.889, 6.169, 12.451], [5.333, 0.239, 14.07], [0.986, 2.712, 8.362], [5.941, 8.342, 8.862], [6.418, 5.698, 6.262], [5.719, 9.681, 7.933], [1.929, 10.351, 11.304], [9.08, 5.978, 14.804], [4.353, 1.982, 7.94], [0.433, 1.247, 5.878], [5.031, 0.62, 5.831], [8.786, 10.09, 6.268], [8.741, 0.749, 12.068], [5.146, 8.71, 10.291], [3.33, 8.507, 12.323], [1.553, 7.498, 8.772], [9.752, 8.802, 6.005], [9.444, 0.815, 5.416], [1.853, 4.984, 5.439], [3.545, 4.586, 11.242], [0.543, 5.116, 10.044], [4.871, 8.856, 11.88], [10.391, 10.414, 9.662], [3.048, 4.398, 12.757], [8.273, 9.932, 14.527], [6.348, 2.499, 9.537], [0.121, 3.906, 9.009], [8.699, 10.322, 7.883], [7.45, 7.992, 9.294], [4.797, 5.649, 11.307], [8.059, 3.894, 10.941], [0.271, 6.605, 9.326], [1.526, 1.913, 9.68], [2.088, 3.343, 7.373], [2.148, 5.152, 10.479], [8.924, 0.545, 9.265], [4.898, 3.005, 9.08], [8.803, 2.129, 9.102], [5.299, 10.31, 12.493], [5.295, 6.881, 6.404], [5.536, 0.791, 17.26], [7.865, 0.429, 23.939], [7.537, 9.179, 22.126], [4.439, 6.051, 19.918], [7.325, 0.65, 18.624], [8.97, 3.996, 19.872], [10.306, 0.434, 23.888], [5.008, 9.186, 21.93], [2.336, 0.611, 16.505], [2.374, 4.024, 18.495], [1.174, 3.929, 22.414], [2.614, 3.928, 23.941], [5.055, 7.434, 23.888], [9.01, 5.679, 23.514], [8.694, 2.052, 17.916], [7.865, 3.929, 23.943], [2.287, 2.179, 22.127], [9.972, 2.261, 19.781], [5.735, 9.168, 16.576], [3.396, 2.206, 18.369], [7.379, 3.604, 17.32], [6.096, 0.321, 20.235], [2.615, 0.428, 23.941], [3.381, 7.597, 20.248], [5.85, 5.259, 13.786], [0.906, 0.558, 20.307], [7.537, 2.18, 22.127], [3.759, 5.678, 23.516], [3.76, 9.178, 23.514], [6.424, 3.931, 22.416], [0.824, 2.24, 18.233], [10.017, 5.73, 19.744], [10.116, 8.969, 19.805], [2.287, 9.179, 22.126], [3.59, 5.623, 18.122], [4.344, 8.846, 17.904], [0.615, 5.165, 17.972], [1.077, 3.955, 20.235], [8.308, 3.226, 15.624], [6.417, 2.664, 19.041], [8.14, 5.41, 17.522], [0.475, 4.142, 14.841], [4.728, 2.065, 19.869], [1.173, 0.429, 22.415], [9.011, 2.18, 23.516], [10.306, 3.934, 23.885], [10.26, 2.186, 21.93], [8.955, 7.413, 19.505], [7.865, 7.429, 23.94], [1.174, 7.429, 22.413], [9.01, 9.179, 23.515], [2.614, 7.428, 23.939], [10.258, 9.188, 21.929], [10.258, 5.688, 21.929], [4.673, 9.045, 19.858], [2.823, 3.663, 16.426], [8.935, 0.333, 19.819], [4.099, 2.017, 16.326], [2.287, 5.678, 22.126], [2.028, 0.568, 18.602], [6.424, 7.429, 22.415], [3.56, 0.276, 19.911], [6.424, 0.429, 22.414], [0.835, 9.457, 18.186], [7.537, 5.678, 22.128], [10.306, 7.434, 23.885], [5.963, 7.376, 20.183], [3.76, 2.178, 23.516], [5.009, 2.185, 21.932], [5.055, 3.933, 23.887], [5.055, 0.431, 23.887], [5.008, 5.688, 21.931], [1.293, 5.74, 13.128], [8.061, 1.866, 12.928], [8.844, 7.627, 10.98], [9.964, 7.538, 16.711], [10.291, 2.178, 15.972], [8.119, 4.137, 13.216], [5.52, 3.616, 16.52], [10.295, 1.294, 11.792], [6.877, 0.296, 14.697], [1.152, 9.03, 15.946], [4.61, 9.572, 14.958], [5.645, 7.745, 12.749], [3.952, 3.982, 20.07], [6.025, 7.078, 16.467], [7.402, 9.422, 17.708], [8.034, 6.981, 16.258], [1.818, 6.726, 15.328], [4.317, 5.495, 15.765], [0.199, 5.712, 16.087], [9.636, 10.438, 15.282], [0.8, 7.377, 20.344]]}, "structure_after_r2SCAN": {"cell_angstrom": [10.5, 10.5, 29.0], "elements": "O Si O Si O O O Si Si Si Si O O O O O O O Si O O O O O O O O Si Si O O O Si Si Si Si O O O O O Si O Si Si O O Si O O O Si Si Si O O Si O O O O O O O O O O Si Si O O Si O O O Hf Hf O O O O Hf Hf O O Hf O O O Hf Hf O Hf O O O O O O Hf Hf Hf O Hf Hf O O O O O O O O O Hf Hf Hf O O O O Hf Hf O O O Hf O O Hf O Hf Hf O Hf O O O O Hf O O O O Pm O Pm O Pm Pm O O O Pm O O O O O Sn O Pm Sn O O", "tags": "000111001000100001110011001000101100001100001110000111111100111110111110122111221122221221111121112222111211111111122221222222111121212122122222111111111111111111111", "positions_angstrom": [[5.39, 8.342, 5.691], [2.246, 3.444, 5.774], [2.34, 6.485, 7.758], [2.016, 8.659, 11.453], [10.128, 5.38, 11.35], [0.711, 8.013, 12.133], [1.194, 2.421, 5.057], [0.856, 8.887, 6.273], [7.771, 3.301, 9.489], [4.861, 2.137, 6.389], [2.404, 6.354, 6.129], [0.125, 1.775, 7.382], [8.668, 9.72, 12.735], [1.341, 10.381, 5.835], [5.27, 7.155, 8.006], [6.27, 3.005, 6.401], [5.158, 4.375, 8.249], [3.917, 3.298, 10.359], [0.949, 0.723, 10.556], [7.467, 6.128, 11.718], [3.773, 2.955, 5.482], [7.704, 4.504, 8.285], [7.276, 8.508, 14.816], [4.568, 1.823, 13.923], [3.962, 6.274, 5.761], [1.108, 8.76, 7.87], [2.358, 7.946, 10.039], [6.443, 4.4, 7.254], [5.823, 9.786, 6.304], [7.312, 9.922, 5.715], [8.182, 0.47, 10.671], [1.628, 7.661, 5.534], [5.94, 6.113, 12.239], [5.265, 0.409, 13.627], [0.986, 2.712, 8.362], [5.941, 8.342, 8.862], [6.418, 5.698, 6.262], [5.719, 9.681, 7.933], [2.068, 10.252, 11.148], [8.534, 6.089, 14.636], [4.353, 1.982, 7.94], [0.433, 1.247, 5.878], [5.031, 0.62, 5.831], [8.786, 10.09, 6.268], [8.949, 0.773, 12.093], [5.01, 8.594, 10.185], [3.338, 8.382, 12.322], [1.553, 7.498, 8.772], [9.752, 8.802, 6.005], [9.444, 0.815, 5.416], [1.853, 4.984, 5.439], [3.552, 4.621, 11.222], [0.495, 5.138, 10.011], [4.841, 8.76, 11.763], [10.397, 10.436, 9.62], [3.156, 4.547, 12.794], [8.01, 9.815, 14.268], [6.322, 2.528, 9.566], [0.121, 3.906, 9.009], [8.699, 10.322, 7.883], [7.446, 8.092, 9.363], [4.789, 5.68, 11.124], [8.19, 3.644, 10.953], [0.241, 6.62, 9.279], [1.572, 1.902, 9.647], [2.088, 3.343, 7.373], [2.071, 5.111, 10.549], [8.944, 0.617, 9.224], [4.877, 3.012, 9.082], [8.76, 2.16, 8.878], [5.253, 10.287, 12.133], [5.295, 6.881, 6.404], [5.197, 0.408, 16.867], [7.494, -0.067, 23.284], [7.166, 8.683, 21.47], [3.981, 5.59, 19.289], [6.98, 0.216, 18.062], [8.54, 3.518, 19.092], [9.935, -0.062, 23.233], [4.637, 8.69, 21.274], [2.055, 0.21, 15.879], [1.982, 3.579, 17.845], [0.803, 3.433, 21.759], [2.243, 3.432, 23.286], [4.684, 6.938, 23.232], [8.64, 5.183, 22.859], [8.324, 1.602, 17.31], [7.494, 3.433, 23.288], [1.916, 1.683, 21.471], [9.68, 1.802, 19.112], [5.166, 8.851, 16.054], [3.049, 1.78, 17.75], [7.199, 3.401, 17.21], [5.752, -0.176, 19.633], [2.244, -0.068, 23.285], [2.981, 7.176, 19.624], [5.915, 5.078, 13.476], [0.566, 0.13, 19.662], [7.166, 1.685, 21.472], [3.388, 5.183, 22.86], [3.389, 8.682, 22.859], [6.053, 3.435, 21.76], [0.485, 1.772, 17.538], [9.445, 5.389, 19.105], [9.776, 8.501, 19.15], [1.916, 8.683, 21.471], [3.172, 5.185, 17.474], [3.703, 8.606, 17.291], [0.167, 4.71, 17.402], [0.682, 3.37, 19.59], [8.164, 3.419, 15.477], [6.189, 2.214, 18.715], [7.757, 5.347, 17.422], [-0.034, 4.19, 14.241], [4.388, 1.617, 19.236], [0.802, -0.067, 21.76], [8.64, 1.684, 22.861], [9.935, 3.439, 23.23], [9.889, 1.69, 21.275], [8.432, 7.091, 19.25], [7.494, 6.933, 23.285], [0.804, 6.934, 21.757], [8.639, 8.683, 22.86], [2.244, 6.932, 23.283], [9.888, 8.692, 21.274], [9.887, 5.192, 21.274], [4.304, 8.583, 19.226], [2.533, 3.184, 15.766], [8.621, -0.176, 19.147], [3.699, 1.505, 15.76], [1.916, 5.182, 21.471], [1.752, 0.121, 18.021], [6.053, 6.933, 21.759], [3.228, -0.142, 19.384], [6.053, -0.067, 21.759], [0.66, 9.013, 17.648], [7.166, 5.182, 21.473], [9.935, 6.938, 23.23], [5.525, 6.873, 19.472], [3.389, 1.682, 22.861], [4.638, 1.689, 21.277], [4.684, 3.437, 23.232], [4.684, -0.065, 23.231], [4.637, 5.192, 21.276], [1.215, 5.653, 12.969], [8.628, 1.86, 13.214], [8.894, 7.577, 10.932], [9.51, 7.375, 16.699], [9.859, 2.044, 15.39], [8.173, 4.209, 13.136], [5.352, 3.28, 16.335], [10.534, 1.149, 11.825], [6.783, 0.393, 14.231], [0.668, 8.825, 15.471], [4.364, 9.887, 14.542], [5.7, 7.688, 12.603], [3.53, 3.515, 19.432], [5.518, 6.802, 15.92], [6.798, 8.808, 17.335], [7.543, 7.009, 16.23], [1.215, 6.658, 14.988], [4.276, 4.834, 15.226], [-0.361, 5.597, 15.721], [9.313, 10.237, 15.152], [0.394, 6.846, 19.632]]}, "notes_on_the_results": {"known_limit": "Where our DFT code holds a lanthanide's 4f shell in the core, it uses pslibrary's PAW files with an added f projector. That projector was set by agreement with VASP, so a repeat in VASP isn't wholly independent. "}, "run_times": ["melt and quench of 2 cells with the learned potential PET-MAD, 64 runs (165 atoms): 2,199 to 6,314 s each on 4 vCPUs (AMD EPYC, Intel Xeon).", "r²SCAN relaxation in our DFT code, 126 runs (165 atoms): 157 to 1,215 s each on 16 vCPUs (AMD EPYC, Intel Xeon).", "HSE06 single point in our DFT code, 4 runs (165 atoms): 413 to 1,012 s each on 16 vCPUs (AMD EPYC, Intel Xeon)."]}